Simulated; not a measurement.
{"formula": "Ba3InRu2O9", "space_group": "P-3m1", "property": "relaxed structure and formation energy", "method": {"name": "r²SCAN", "program": "dft", "known_error": "On oxides and halides in our tests, it missed measured formation enthalpies by 0.07 eV per atom and volumes by 1% on average. Its competing phases and elements may have used any of our builds. Put on one zero, their energies agreed within 0.13 meV per atom in nine of ten, but about one magnetic run in fifty ended in another state."}, "notes": ["A learned potential took the relaxation's first steps, and DFT finished it. No distortion of lower symmetry was looked for, except any that an order of spins or orbitals brings, so the crystal may be unstable against one.", "The hull is built from a list of measured and predicted phases of these elements, in the same method. Most of those were relaxed by a learned potential and then loosely by DFT, which in a few left the potential's cell as it was.", "In our tests the cohesive energies of 22 transition metals missed by 0.4 eV per atom on average, and a compound carries its elements' errors in proportion.", "The states at the Fermi level are averaged over about 0.1 eV.", "A label such as Ba1 counts that element's sites, in the structure's order.", "The formation energy is relative to bcc Ba, tetragonal In, hcp Ru and O₂ molecules.", "Without a U, r²SCAN can turn an insulating oxide or halide with moments into a metal.", "The calculation leaves out spin–orbit coupling, which is strong on Ru, and can change or remove the moments, and with them the order and any gap.", "r²SCAN can give a metal moments that are too large, or that the real one lacks, and can choose the wrong order."], "values": {"formation_energy_eV_per_atom": -2.143, "energy_above_hull_meV_per_atom": 18, "cohesive_energy_eV_per_atom": 5.25, "band_gap_eV": 0.0, "states_at_fermi_level_per_eV_per_atom": 0.2, "unenhanced_sommerfeld_coefficient_mJ_per_K2_per_mol_of_atoms": 0.47, "density_g_per_cm3": 7.14, "volume_Å3_per_atom": 13.54, "magnetic_order": "antiferromagnetic", "kind_of_order_is_decided_in_this_method": true, "net_moment_μB_per_formula_unit": 0.0, "dimensions_of_bonding": 3, "is_polar": false, "nearest_neighbours_Å": {"Ru–O": 1.95, "In–O": 2.14, "Ba–O": 2.87}, "neighbours": {"Ba1": "12 O (6 at 2.87 and 6 at 2.88 Å) [BaO₁₂ cuboctahedron]", "Ba2": "12 O (9 at 2.88 and 3 at 2.91 Å) [BaO₁₂ cuboctahedron]", "In": "6 O at 2.14 Å [InO₆ octahedron]", "Ru": "6 O (3 at 1.95 and 3 at 2.02 Å) [RuO₆ octahedron]", "O1": "2 Ru at 2.02 Å (180° apart) and 4 Ba at 2.88 Å", "O2": "1 Ru at 1.95 Å, 1 In at 2.14 Å (Ru–O–In 180°) and 4 Ba (1 at 2.87, 2 at 2.88 and 1 at 2.91 Å)"}, "shortest_distances_of_other_pairs_Å": {"Ba–Ru": 3.5, "Ba–In": 3.53}, "lowest_mixture_of_other_formulas": [{"formula": "Ba2InRuO6", "space_group": "Fm-3m", "share_of_atoms": 0.667, "formation_energy_eV_per_atom": -2.215, "structure_is_from": "Alexandria"}, {"formula": "BaRuO3", "space_group": "P6_3/mmc", "share_of_atoms": 0.333, "formation_energy_eV_per_atom": -2.047, "structure_is_from": "the Materials Project"}], "energy_above_that_mixture_meV_per_atom": 16}, "measured": ["Measured on Ba3InRu2O9 (P63/mmc): volume 14.11 Å³/atom (diffraction)."], "structure": {"cell": {"a": 5.76, "c": 7.071}, "sites": [["Ba", "1a", 0, 0, 0], ["Ba", "2d", "1/3", "2/3", 0.3323], ["In", "1b", 0, 0, 0.5], ["Ru", "2d", "1/3", "2/3", 0.8371], ["O", "3e", 0.5, 0, 0], ["O", "6i", 0.1737, 0.8263, 0.6772]], "relaxed_in": "r²SCAN", "before_relaxation": {"source": "a calculated one from the Alexandria database", "space_group": "P-3m1", "cell": {"a": 5.837, "c": 7.165}, "sites": [["Ba", "1a", 0, 0, 0], ["Ba", "2d", "1/3", "2/3", 0.3313], ["In", "1b", 0, 0, 0.5], ["Ru", "2d", "1/3", "2/3", 0.8366], ["O", "3e", 0.5, 0, 0], ["O", "6i", 0.1733, 0.8267, 0.6772]]}}, "notes_on_the_results": {"notes": ["Through its 12 O, Ba1 shares faces with 6 Ba, 2 In and 6 Ru, and corners with 12 Ba. Through its 12 O, Ba2 shares faces with 6 Ba, 3 In and 5 Ru, and corners with 12 Ba. Through its 6 O, In shares faces with 8 Ba, and corners with 6 Ru. Through its 6 O, Ru shares faces with 8 Ba, and corners with 3 In and 3 Ru (Ru–O–Ru 180°).", "The crystal lies 18 meV per atom above another structure of this formula, a measured one (COD 1528017) in space group P6_3/mmc. That structure has a formation energy of −2.161 eV per atom and 14.1 Å³ per atom, and is listed with 30 atoms in its primitive cell. On its own mesh of k-points, that structure's gap is 0.7 eV in r²SCAN (a full calculation may find another magnetic order, and a gap that differs by about 1 eV).", "The Ba₂InRuO₆ in the mixture lies 30 meV per atom below a measured form, which is in space group P-3m1 (COD 1528016)."]}, "run_times": {"relaxation_and_ground_state": ["The learned potential PET-MAD, first guess at the structure, which DFT may not use (15 atoms): 12 s on 4 vCPUs (AMD EPYC).", "r²SCAN single point, 6 runs (15 atoms): from 9 s (100 k-points, light settings) to 20 s (100 k-points, spin-polarised, light settings) on 4 vCPUs (AMD EPYC), summing to 88 s.", "r²SCAN single point, 12 runs (spin-polarised): from 9 s (30 atoms, 50 k-points, light settings) to 80 s (60 atoms, 144 k-points) on 16 vCPUs, summing to 5.2 min.", "r²SCAN relaxation, 4 runs (spin-polarised): from 20 s (15 atoms, 243 k-points, 6 steps) to 96 s (60 atoms, 54 k-points, 7 steps) on 16 vCPUs (AMD EPYC), summing to 4.2 min.", "r²SCAN single point with band energies (30 atoms, 288 k-points, bands at 69 k-points, spin-polarised): 50 s on 16 vCPUs (AMD EPYC).", "Together these used 2.8 vCPU-hours."]}}